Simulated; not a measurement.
{"formula": "Zr2Al3C4", "space_group": "P6_3/mmc", "property": "Raman spectrum", "method": {"name": "harmonic modes at Γ, from force constants by perturbation theory in r²SCAN", "program": "The DFT code, with our own scripts for the modes and their symmetries", "known_error": "In our tests on 8 metals, half of 23 measured Raman lines were met within 2.1%, but three were 13 to 15% off."}, "notes": ["Only a few kinds of bond are examined in naming a mode's motion, so it may also stretch others.", "The lines' areas aren't calculated.", "The k-points can move a metal's low modes far: in our tests a denser mesh raised one by half in one metal, and made a large imaginary one real in another.", "Wavevectors q are in the reciprocal axes of the conventional cell."], "caution": "Some of these results are doubtful; see the notes after them.", "values": {"lines_allowed_by_symmetry": 11, "strongest_line_cm-1": null, "strongest_line_percent_of_area": null, "strongest_line_efficiency_1e-9_per_cm_per_sr": null, "total_efficiency_1e-9_per_cm_per_sr": null, "lines": [{"frequency_cm-1": 108, "symmetry": "E2g", "kinetic_energy_and_motion": "Al 54%, Zr 25%, C 21%"}, {"frequency_cm-1": 153, "symmetry": "E1g", "kinetic_energy_and_motion": "Zr 86%"}, {"frequency_cm-1": 180, "symmetry": "E2g", "kinetic_energy_and_motion": "Zr 72%, Al 21%"}, {"frequency_cm-1": 248, "symmetry": "E1g", "kinetic_energy_and_motion": "Al 67%, C 19%"}, {"frequency_cm-1": 256, "symmetry": "A1g", "kinetic_energy_and_motion": "Zr 77%"}, {"frequency_cm-1": 285, "symmetry": "E2g", "kinetic_energy_and_motion": "Al 74%, C 23%"}, {"frequency_cm-1": 418, "symmetry": "A1g", "kinetic_energy_and_motion": "Al 56%, Zr 23%, C 21%"}, {"frequency_cm-1": 586, "symmetry": "E1g", "kinetic_energy_and_motion": "C 77%, Al 23%; stretches Al–C"}, {"frequency_cm-1": 587, "symmetry": "E2g", "kinetic_energy_and_motion": "C 77%, Al 23%; stretches Al–C"}, {"frequency_cm-1": 631, "symmetry": "A1g", "kinetic_energy_and_motion": "C 70%, Al 30%"}, {"frequency_cm-1": 790, "symmetry": "E2g", "kinetic_energy_and_motion": "C 72%, Al 28%; stretches Al–C"}], "optical_modes_by_where_symmetry_allows_them": {"Raman": "3A1g + 3E1g + 5E2g", "infrared": "5A2u + 5E1u", "neither Raman nor infrared": "5B1g + 4B2u + 4E2u"}}, "structure": {"cell": {"a": 3.349, "c": 22.228}, "sites": [["Zr", "4f", "1/3", "2/3", 0.5587], ["Al", "2c", "1/3", "2/3", 0.25], ["Al", "4e", 0, 0, 0.1597], ["C", "2a", 0, 0, 0], ["C", "2b", 0, 0, 0.25], ["C", "4f", "1/3", "2/3", 0.1289]], "relaxed_in": "r²SCAN", "starting_structure": "a calculated one from the Materials Project"}, "ground_state": {"method": "r²SCAN", "program": "dft", "energy_above_hull_meV_per_atom": 0, "magnetic_order": "none"}, "notes_on_the_results": {"notes": ["In r²SCAN the crystal has no gap, so any laser would be in resonance.", "Its harmonic spectrum, by frozen waves, has a mode of 63i cm⁻¹ at q = (1/4, 1/4, 0), so the crystal may distort at 0 K, and all of this is for the undistorted structure."]}, "run_times": {"this_property": ["r²SCAN DFPT Γ-point phonons with their ground state (18 atoms, 675 k-points): 15 min on 16 vCPUs (Intel Xeon)."]}}